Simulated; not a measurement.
{"formula": "La2YAs2", "space_group": "P4/mbm", "property": "Bader charges", "method": {"name": "r²SCAN+rVV10, with Bader's analysis of the density", "program": "our DFT code", "known_error": "In our tests on over 100 crystals, our DFT code's and VASP's mean charges of an element differed by 0.01 e in the median, and by about 0.3 e at most, in perchlorates, where our DFT code's match a calculation with all the electrons."}, "notes": ["A Bader charge is not an oxidation state: in a salt it's usually smaller, and in an alloy it also counts how the atoms share the space.", "Our own script averages the atoms' charges, and gives any maximum of the density on a bond between two like atoms of a non-metal or metalloid to those atoms.", "Electrons between the atoms, as in an electride, count as an atom's unless the density has a maximum there."], "caution": "The crystal's structure or ground state is in some doubt; see the notes after the results.", "structure": {"cell": {"a": 8.034, "c": 4.201}, "sites": [["La", "4g", 0.1488, 0.6488, 0], ["Y", "2b", 0, 0, 0.5], ["As", "4h", 0.3404, 0.8404, 0.5]], "relaxed_in": "r²SCAN+rVV10", "starting_structure": "a calculated one from the Alexandria database"}, "values": {"mean_charges_e": {"La": 1.32, "Y": 0.95, "As": -1.79}, "mean_basin_volumes_Å3": {"La": 24.0, "Y": 24.7, "As": 31.4}}, "ground_state": {"method": "r²SCAN+rVV10", "program": "our DFT code", "energy_above_hull_meV_per_atom": 24, "magnetic_order": "ferromagnetic", "kind_of_order_is_decided_in_this_method": false}, "notes_on_the_results": {"notes": ["The remaining notes are on the crystal's structure and ground state.", "The magnetic order is undecided, since the lowest states are too close to rank with confidence. DFT often gives a metal weak moments that the real one lacks, so this one's may not be real."]}, "run_times": {"this_property": ["Our DFT code, r²SCAN+rVV10 single point with Bader charges (10 atoms, 350 k-points, spin-polarised): 31 s on 16 vCPUs (AMD EPYC)."]}}